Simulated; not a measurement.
{"formula": "Ba2ZnMoO6", "space_group": "Fm-3m", "property": "point defect", "of": {"defect": "O vacancy"}, "method": {"name": "DD-RSH-CAM supercell at one k-point, with the atoms held where r²SCAN left them after a search in PBEsol, and corrected for its size", "program": "VASP 6.6.1, with our DFT code for the band gap and the permittivities, and pydefect 0.10.1 for the correction", "known_error": "Seven anion vacancies' levels were 0.2 eV from measured ones on average."}, "notes": ["Charges from +2 to 0 were calculated, in a supercell of 60 atoms whose images lie 9.9 Å apart. There, at one mean-value k-point, away from Γ, VASP relaxed seven defect structures with PBEsol, and then, with r²SCAN, the best at each charge that the defect held. A relaxation stops, often at its first step in the second functional, once it is predicted to gain under 4 meV more in the first or 8 meV in the second, and that gain is counted. One that runs out of steps may have up to 50 meV left. The size correction (after Kumagai and Oba) uses a static permittivity of 39.", "The remaining notes are on the crystal's structure and ground state.", "The gap in r²SCAN is typically 20 to 30% too narrow, by our tests."], "caution": "Some of these results are doubtful; see the notes after them.", "values": {"host_band_gap_eV": 4.5, "stable_charges": [2, 1, 0], "further_charges_may_be_stable": true, "transition_levels": [{"charges": "+2/+1", "above_valence_band_eV": 3.54, "below_conduction_band_eV": 0.96}, {"charges": "+1/0", "above_valence_band_eV": null, "below_conduction_band_eV": null}]}, "structure": {"cell": {"a": 8.111}, "sites": [["Ba", "8c", 0.25, 0.25, 0.25], ["Zn", "4a", 0, 0, 0], ["Mo", "4b", 0.5, 0.5, 0.5], ["O", "24e", 0.2626, 0, 0]], "relaxed_in": "r²SCAN", "starting_structure": "a calculated one from the Materials Cloud three-dimensional crystals database, as copied in the data set Massive Atomic Diversity"}, "ground_state": {"method": "r²SCAN", "program": "our DFT code", "energy_above_hull_meV_per_atom": 0, "magnetic_order": "none"}, "notes_on_the_results": {"notes": ["VASP then ran DD-RSH-CAM on two of the defect's structures and on the perfect cell, with the atoms held. Those are the states that were stable in r²SCAN or might become so, and the hybrid hasn't tested any other charge. The valence-band top is the perfect cell's highest level, moved by r²SCAN's step from its k-point to the true top, and the gap of 4.5 eV is DD-RSH-CAM's by our DFT code. DD-RSH-CAM's share of exact exchange falls from 100% at short range to 20% at long range, which is the inverse of the crystal's electronic permittivity, and is half way between at 0.3 Å. Where a band edge is made of d levels whose shell isn't full, DD-RSH-CAM's gap can be far too wide: by 1 to 3 eV in the monoxides from MnO to NiO (Liu et al., 2020, J. Phys.: Condens. Matter 32, 015502). In our tests it is 0.7 eV too wide in TiO₂, whose shell is empty, and in LiCoO₂, whose cobalt has no moment, it is 6.5 eV where HSE06 gives 4.2.", "As the Fermi level rises through the gap, the defect's charge goes from +2 to +1, then 0. (+2/+1) lies 3.54 eV above the valence-band top and 0.96 eV below the conduction-band bottom. (+1/0) isn't settled: at a charge of 0, a further electron may well be held like the one before it, but this method can't show by how much. It isn't known whether the defect can turn negative.", "Counting from the valence-band top, the study from r²SCAN's energies, in HSE06's gap of 3.6 eV, has (+2/+1) at 2.77 eV; (+1/0) not settled. That puts (+2/+1) 0.85 eV below HSE06's conduction-band bottom. That study's energy at a charge of +1 isn't plain r²SCAN's, whose self-interaction tends to spread a carrier. The trapped electron's energy is taken from its orbital, as calculated in the same structure without that carrier.", "At a charge of +2, its nearest Mo (at first 1.93 Å away) moves about 0.25 Å outwards, and its nearest Zn (at first 2.13 Å away) moves about 0.15 Å outwards. At a charge of +1, with one unpaired electron and 74% of the atoms' spin on one Mo, its nearest Mo (at first 1.93 Å away) moves about 0.15 Å outwards, and its nearest Zn (at first 2.13 Å away) moves about 0.2 Å outwards.", "With self-interaction taken out, the study in r²SCAN traps an electron 0.85 eV from the conduction-band bottom, at a charge of +1. Methods can differ by half an eV or more on such a carrier, even on one structure."]}, "run_times": {"this_property": ["Our DFT code, r²SCAN DFPT permittivity and Born charges with their ground state (10 atoms, 5×5×5 k-mesh, further k-points of its own for the field's response): 23 s on 4 vCPUs (AMD EPYC).", "Our DFT code, RPA@r²SCAN dielectric matrix at one q-point with its ground state (10 atoms, 4 k-points, 1,197 empty bands, 150 eV screening cutoff): 13 s on 16 vCPUs (AMD EPYC).", "Our DFT code, DD-RSH-CAM single point (10 atoms, 4×4×4 k-mesh): 17 s on 16 vCPUs (AMD EPYC).", "Our DFT code, DD-RSH-CAM's screened stand-in single point with band energies (10 atoms, 4×4×4 k-mesh, bands at 2 k-points): 28 s on 16 vCPUs (AMD EPYC).", "Our DFT code, r²SCAN single point (10 atoms, 4×4×4 k-mesh): 4 s on 4 vCPUs (Intel Xeon 6975P-C).", "Our DFT code, HSE06 single point with band energies (10 atoms, 4×4×4 k-mesh, bands at 2 k-points): 24 s on 16 vCPUs (AMD EPYC).", "Our DFT code, r²SCAN single point with band energies (10 atoms, 5×5×5 k-mesh, bands at 4 k-points): 4 s on 4 vCPUs (AMD EPYC).", "Our DFT code, r²SCAN DFPT Γ-point phonons, permittivity and Born charges with their ground state (10 atoms, 5×5×5 k-mesh, further k-points of its own for the field's response): 19 s on 16 vCPUs (AMD EPYC).", "pydefect, finite-size charge corrections, 10 runs: 2 to 3 s each on 4 vCPUs (AMD EPYC), summing to 21 s.", "Its runs, timed or not, include those on the perfect crystal, and the semilocal search for the defect's structures."]}}